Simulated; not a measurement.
{"formula": "LaMgInTe3", "space_group": "Cmcm", "property": "refractive index and optical absorption", "method": {"name": "r²SCAN+rVV10 by independent particles, moved to HSE06's gap, without excitons, local fields, phonons or spin–orbit coupling", "program": "dft", "known_error": "In our tests on 54 crystals with direct gaps over 1.2 eV, it missed the refractive index measured below the gap by 3% on average, while Abbe numbers were about a quarter too high, and absorption near the edge was often only half the measured."}, "notes": ["If p, d or f levels of Te form a band edge, spin–orbit coupling mixes them, which can brighten a weak or forbidden transition, though not one that parity forbids, and can shrink the spread between polarisations. r²SCAN+rVV10 misplaces the f levels of La, so the transitions from or to them are unreliable.", "The onsets share the error of HSE06's gap. In our tests on 150 semiconductors to which it gave 1 to 4 eV, HSE06 missed the measured gap by 0.3 eV on average, and was up to about 1 eV too narrow in ionic ones.", "Coordinates of k are in the reciprocal axes of the conventional cell.", "The remaining notes are on the crystal's structure and ground state.", "The gap in r²SCAN+rVV10 is typically 20 to 30% too narrow, by our tests."], "caution": "Some of these results are doubtful; see the notes after them.", "structure": {"cell": {"a": 4.605, "b": 14.838, "c": 12.222}, "sites": [["La", "4a", 0, 0, 0], ["Mg", "4c", 0, 0.4668, 0.25], ["In", "4c", 0, 0.758, 0.25], ["Te", "4c", 0, 0.0789, 0.25], ["Te", "8f", 0, 0.3583, 0.0663]], "relaxed_in": "r²SCAN+rVV10", "starting_structure": "a calculated one from the Open Quantum Materials Database"}, "values": {"refractive_index_at_long_wavelengths": 2.92, "electronic_permittivity": 8.51, "refractive_index_at_589_nm": 3.47, "refractive_index_at_589_nm_by_polarisation": {"along a": 3.6, "along b": 3.47, "along c": 3.34}, "birefringence_at_long_wavelengths": 0.164, "birefringence_at_589_nm": 0.261, "abbe_number": null, "onset_of_direct_absorption_at_1_per_μm_eV": 2.27, "onset_above_band_gap_eV": 0.56, "onset_of_direct_absorption_at_10_per_μm_eV": 2.62, "direct_absorption_at_589_nm_per_μm": 0.49, "efficiency_of_an_ideal_solar_cell_0.5_μm_thick_by_direct_absorption_percent": 13.8}, "ground_state": {"method": "r²SCAN+rVV10", "program": "dft", "energy_above_hull_meV_per_atom": 130, "magnetic_order": "none"}, "notes_on_the_results": {"notes": ["Every transition is moved up by 0.21 eV, which makes the least direct gap 1.81 eV, as in HSE06. The band gap in HSE06 is 1.71 eV, and without phonons nothing is absorbed between the two.", "The transition across r²SCAN+rVV10's least direct gap, at a point near k = (0, 0.82, 0), is forbidden or nearly so: its Kane energy 2|p|²/m is under 0.01 eV. The first transition at that point whose mean Kane energy is 1 eV or more lies 0.83 eV higher.", "Direct absorption that is under 1 per μm, but can still matter in a thick piece, begins at the least direct gap of 1.81 eV.", "Some polarisation reaches 1 per μm at 2.08 eV, and at 2.35 eV all of them do, a spread of 0.27 eV. By axis, it is first reached at 2.35 eV along a, 2.08 eV along b and 2.33 eV along c.", "Up to 9 eV, the mean ε₂, smoothed by 0.1 eV, has a peak of 16 at 3.5 eV.", "Light of 589 nm lies above the direct gap, so the index there is the real part of a complex one, which we haven't tested and which can change fast with the wavelength. The mean index rises by 0.7319 from 656 to 486 nm, for an Abbe number of 3.4, which doesn't count, since the crystal absorbs at or near those wavelengths.", "Sunlight (AM1.5G) offers 22.2 mA/cm² above the band gap of 1.71 eV, of which a film 500 nm thick on a mirror, with no reflection at its front, absorbs 10.8 by direct transitions. With only the radiative loss of a perfect absorber with that gap, a film's efficiency would be 13.8%.", "Spin–orbit coupling, which is left out, narrows the least direct gap by 0.09 eV, and may move the onsets by as much."]}, "run_times": {"this_property": ["HSE06 single point with band energies (12 atoms, 48 k-points, bands at 3 k-points): 34 s on 32 vCPUs (AMD EPYC).", "r²SCAN+rVV10 single point with independent-particle optics (12 atoms, 48 k-points, 24-point k-mesh for the optics, 178 bands, k·p interpolation between the k-points): 3.1 min on 4 vCPUs (AMD EPYC).", "r²SCAN+rVV10 single point with independent-particle optics (12 atoms, 48 k-points, 1 k-point for the optics, 49 empty bands): 48 s on 4 vCPUs (AMD EPYC).", "Together these used 34 vCPU-minutes."]}}